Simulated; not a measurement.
{"formula": "C11H11ClN2O4", "space_group": "P2_1", "property": "Bader charges", "method": {"name": "r²SCAN+rVV10, with Bader's analysis of the density", "program": "our DFT code", "known_error": "In our tests on over 100 crystals, our DFT code's and VASP's mean charges of an element differed by 0.01 e in the median, and by about 0.3 e at most, in perchlorates, where our DFT code's match a calculation with all the electrons."}, "notes": ["Sites are numbered by element in the order of the structure's list, and are given only where an element's atoms differ by 0.05 e or more.", "A Bader charge is not an oxidation state: in a salt it's usually smaller, and in an alloy it also counts how the atoms share the space.", "Our own script averages the atoms' charges, and gives any maximum of the density on a bond between two like atoms of a non-metal or metalloid to those atoms.", "The remaining notes are on the crystal's structure and ground state.", "In a crystal of molecules, the gap in r²SCAN+rVV10 was typically 35 to 45% narrower than by G₀W₀ in our tests."], "values": {"mean_charges_e": {"C": 0.46, "H": 0.23, "O": -1.18, "N": -1.33, "Cl": -0.24}, "charges_of_unlike_sites_e": {"C1": 1.57, "C2": 0.46, "C3": -0.04, "C4": 0.98, "C5": 0.01, "C6": 0.0, "C7": 0.49, "C8": 0.02, "C9": -0.03, "C10": 0.0, "C11": 1.57, "H1": 0.07, "H2": 0.06, "H3": 0.12, "H4": 0.51, "H5": 0.11, "H6": 0.08, "H7": 0.48, "H8": 0.08, "H9": 0.09, "H10": 0.46, "H11": 0.51, "O1": -1.26, "O2": -1.08, "O3": -1.1, "O4": -1.27}, "mean_basin_volumes_Å3": {"C": 8.4, "H": 4.9, "O": 15.4, "N": 16.3, "Cl": 31.0}}, "structure": {"cell": {"a": 9.061, "b": 4.678, "c": 12.879, "beta": 94.4}, "sites": [["C", "2a", 0.0409, 0, 0.118], ["C", "2a", 0.0978, 0.3342, 0.8568], ["C", "2a", 0.1507, 0.589, 0.5083], ["C", "2a", 0.1514, 0.5144, 0.7009], ["C", "2a", 0.1992, 0.5238, 0.4111], ["C", "2a", 0.2011, 0.4362, 0.5965], ["C", "2a", 0.2422, 0.5099, 0.8727], ["C", "2a", 0.3009, 0.3042, 0.4048], ["C", "2a", 0.2996, 0.2103, 0.5875], ["C", "2a", 0.3505, 0.1443, 0.4916], ["C", "2a", 0.3626, 0.3249, 0.9264], ["H", "2a", 0.073, 0.7627, 0.5154], ["H", "2a", 0.0733, 0.6947, 0.696], ["H", "2a", 0.1027, 0.1299, 0.8972], ["H", "2a", 0.1537, 0.6215, 0.1081], ["H", "2a", 0.1595, 0.6419, 0.3422], ["H", "2a", 0.226, 0.6987, 0.9204], ["H", "2a", 0.2552, 0.9401, 0.0925], ["H", "2a", 0.3346, 0.0812, 0.655], ["H", "2a", 0.4277, -0.0292, 0.4836], ["H", "2a", 0.4538, 0.2568, 0.7903], ["H", "2a", 0.4673, 0.56, 0.1025], ["O", "2a", 0.0405, 0.2634, 0.1141], ["O", "2a", 0.0882, 0.2739, 0.7474], ["O", "2a", 0.276, 0.5883, 0.7705], ["O", "2a", 0.3621, 0.2829, 0.0216], ["N", "2a", 0.16, 0.8386, 0.1067], ["N", "2a", 0.4585, 0.2063, 0.8665], ["Cl", "2a", 0.3709, 0.2279, 0.2861]], "relaxed_in": "r²SCAN+rVV10", "starting_structure": "a measured one from the Crystallography Open Database"}, "ground_state": {"method": "r²SCAN+rVV10", "program": "our DFT code", "energy_above_hull_meV_per_atom": 255, "magnetic_order": "none"}, "notes_on_the_results": {"notes": ["The remaining notes are on the crystal's structure and ground state.", "Its volume ends 7% smaller than in the measured structure from which it began. The calculation leaves out thermal and zero-point expansion."]}, "run_times": {"this_property": ["Our DFT code, r²SCAN+rVV10 single point with Bader charges (58 atoms, 72 k-points): 43 s on 16 vCPUs (AMD EPYC)."]}}